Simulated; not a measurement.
{"formula": "ZnF2", "space_group": "Pbcn", "property": "refractive index and optical absorption", "method": {"name": "r²SCAN by independent particles, moved to HSE06's gap, without excitons, local fields, phonons or spin–orbit coupling", "program": "dft", "known_error": "In our tests on 54 crystals with direct gaps over 1.2 eV, it missed the refractive index measured below the gap by 3% on average, while Abbe numbers were about a quarter too high, and absorption near the edge was often only half the measured."}, "notes": ["The onsets rest on HSE06's gap, which is too narrow in such halides, and leave out excitons, which lower a real edge and so take back part of that error. In our tests on five, that gap lay from 1.5 eV under the measured edge of absorption to 0.3 above it.", "The remaining notes are on the crystal's structure and ground state.", "The gap of a halide in r²SCAN is typically 25 to 35% too narrow, by our tests."], "structure": {"cell": {"a": 4.675, "b": 5.659, "c": 5.138}, "sites": [["Zn", "4c", 0, 0.162, 0.25], ["F", "8d", 0.2315, 0.1121, 0.5804]], "relaxed_in": "r²SCAN", "starting_structure": "a calculated one from the Materials Project"}, "values": {"refractive_index_at_long_wavelengths": 1.51, "electronic_permittivity": 2.28, "refractive_index_at_589_nm": 1.52, "refractive_index_at_589_nm_by_polarisation": {"along a": 1.51, "along b": 1.52, "along c": 1.52}, "birefringence_at_long_wavelengths": 0.013, "birefringence_at_589_nm": 0.013, "abbe_number": 87, "onset_of_direct_absorption_at_1_per_μm_eV": 7.18, "onset_above_band_gap_eV": 0.9, "onset_of_direct_absorption_at_10_per_μm_eV": 7.9, "direct_absorption_at_589_nm_per_μm": 0, "efficiency_of_an_ideal_solar_cell_0.5_μm_thick_by_direct_absorption_percent": 0.0}, "measured": ["Measured on ZnF2 (rutile, P42/mnm): refractive index 1.497 (single crystal).", "Measured on ZnF2 (P42/mnm): refractive index 1.502 (powder, at 589 nm, in the basal plane, grain immersion in white light).", "Measured on ZnF2 (P42/mnm): refractive index 1.525 (at 589 nm, along c).", "Measured on ZnF2 (P42/mnm): refractive index 1.495 (at 589 nm, in the basal plane)."], "ground_state": {"method": "r²SCAN", "program": "dft", "energy_above_hull_meV_per_atom": 0, "magnetic_order": "none"}, "notes_on_the_results": {"notes": ["Every transition is moved up by 1.85 eV, which makes the least direct gap 6.28 eV, as in HSE06. That is also its band gap, to within 0.02 eV.", "The transition across r²SCAN's least direct gap, at Γ, is forbidden or nearly so: its Kane energy 2|p|²/m is under 0.01 eV. The first transition at that point whose mean Kane energy is 1 eV or more lies 1.30 eV higher.", "Direct absorption that is under 1 per μm, but can still matter in a thick piece, begins at the least direct gap of 6.28 eV.", "The polarisations' onsets lie close together: their spread, from where one reaches 1 per μm to where all do, is 0.03 eV.", "Up to 13 eV, the mean ε₂, smoothed, has a peak of 1.3 at 11.2 eV."]}, "run_times": {"this_property": ["HSE06 single point with band energies (12 atoms, 36 k-points, bands at 3 k-points): 10 s on 16 vCPUs (AMD EPYC).", "r²SCAN single point with independent-particle optics, 2 runs (12 atoms, 120 k-points): 9 s (1 k-point for the optics, 20 empty bands) and 2.8 min (32 empty bands) on 4 vCPUs (AMD EPYC).", "Together these used 14 vCPU-minutes."]}}